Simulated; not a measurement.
{"formula": "MnCo2Zn2", "space_group": "R-3m", "property": "electric field gradients and quadrupole couplings", "method": {"name": "r²SCAN", "program": "dft", "known_error": "In our tests on 74 crystals, none a known magnet or with a U, 83 quadrupole couplings lay typically 10% from the measured ones, but small ones can be far off, and in four salts with nearly degenerate d orbitals Fe's Mössbauer splittings were mostly 1.6 to 3 times too large."}, "notes": ["The gradients are for atoms at rest. Vzz is the tensor's principal value of largest size. A coupling is the size of eQVzz/h, for the isotope's tabulated quadrupole moment Q (Stone, IAEA, INDC(NDS)-0833, 2021).", "The gradients are those of the magnetic state, whose order, uneven filling of the orbitals or slight distortion can give a site a gradient or an asymmetry that the structure's symmetry forbids. Where it makes a site's atoms differ, the largest is given. An NQR line leaves out the hyperfine field of that order, which would split it.", "The remaining notes are on the crystal's structure and ground state.", "r²SCAN puts the magnetic metals Cr, Fe and Co too low in energy beside many of their compounds, so one that has been made can seem unstable, most of all where that element is among its competing phases.", "r²SCAN can give a metal moments that are too large, or that the real one lacks, and can choose the wrong order."], "caution": "Some of these results are doubtful; see the notes after them.", "structure": {"cell": {"a": 4.097, "c": 12.625}, "sites": [["Mn", "3a", 0, 0, 0], ["Co", "6c", 0, 0, 0.4041], ["Zn", "6c", 0, 0, 0.208]], "relaxed_in": "r²SCAN", "starting_structure": "a calculated one from the Alexandria database"}, "values": {"sites": {"Mn": {"Vzz_1e21_V_per_m2": 3.73, "asymmetry": 0.0, "isotope": "55Mn", "quadrupole_coupling_size_MHz": 29.8, "highest_NQR_line_MHz": 8.94}, "Co": {"Vzz_1e21_V_per_m2": 2.32, "asymmetry": 0.0, "Vzz_axis": "along c (along its bonds to Co and Zn)", "isotope": "59Co", "quadrupole_coupling_size_MHz": 23.5, "highest_NQR_line_MHz": 5.04}, "Zn": {"Vzz_1e21_V_per_m2": -0.05, "asymmetry": 0.0, "isotope": "67Zn", "quadrupole_coupling_size_MHz": 0.151, "highest_NQR_line_MHz": 0.045}}}, "ground_state": {"method": "r²SCAN", "program": "dft", "energy_above_hull_meV_per_atom": 52, "magnetic_order": "ferromagnetic"}, "notes_on_the_results": {"notes": ["By Löwdin's projections, Co's d orbitals hold 7.96 electrons, and dxy + dx²−y² − (dxz + dyz)/2 − dz² is +0.12, with z along the axis of Vzz. These counts move charge from anions to cations, so they compare only between sites with like neighbours, and to about 0.03 electron. A positive imbalance makes Vzz more positive, but uneven p orbitals, which aren't counted, often outweigh it.", "At Mn and Zn, a coarser mesh of k-points may change the gradient by up to a quarter, or by 0.04 × 10²¹ V/m² where it is small."]}, "run_times": {"this_property": ["r²SCAN single point with electric field gradients, 2 runs (5 atoms, spin-polarised): 32 s (3,125 k-points) and 43 s (6,400 k-points) on 16 vCPUs (AMD EPYC).", "r²SCAN single point (5 atoms, 1,600 k-points, spin-polarised): 49 s on 4 vCPUs (AMD EPYC).", "Together these used 23 vCPU-minutes."]}}